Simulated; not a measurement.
{"conductor": "Ru (hcp)", "grain_boundary": "asymmetric 70° boundary (10 -6 -4 1)/(8 -6 -2 -9)", "guest": "F", "series": ["F at the asymmetric 70° boundary (10 -6 -4 1)/(8 -6 -2 -9) of Ru (hcp)", "1.99 guests per nm² at the asymmetric 70° boundary (10 -6 -4 1)/(8 -6 -2 -9) of Ru (hcp)"], "method_of_the_energies": "Plane-wave PAW DFT in our DFT code, at 0 K, without vibrations or spin–orbit coupling. The periodic cell has 238 atoms, and two boundaries about 16 Å apart, which an inversion makes alike. r²SCAN relaxed its atoms (to 0.015 eV/Å, on a coarser mesh, and without the program's test for saddles) and its third vector. The energies are single points on a mesh of 20 k-points in the whole zone, in a single layer along the normal, with a Gaussian smearing of 0.15 eV extrapolated to none, and with the search for lower electronic states on. Those in PBEsol and RPBE are on r²SCAN's structures, scaled evenly to each method's own bulk volume. The plane waves fade out smoothly around 570 eV in r²SCAN, 510 eV in PBEsol and 510 eV in RPBE. The segregation energy is the mean cost of moving a guest to the boundary from the perfect crystal, so a negative one favours the boundary. In the perfect crystal the guest has the lowest of 5 forms that r²SCAN relaxed, in holes that a learned potential proposed or in an atom's place, or from starts based on forms that our separate searches had found in other cells. That cell is fixed, and has 144 sites and 66 k-points. Any of the host's atoms that are gained or lost count at the bulk's energy. The clean boundary has the same cutoffs and k-points.", "method_of_the_resistance": "Landauer transmission at zero bias between two semi-infinite perfect crystals, from plane-wave PAW DFT in our DFT code, in r²SCAN, PBEsol and LAK (the meta-GGA of Lebeda, Aschebrock and Kümmel), all on one structure. The junction's potential comes from a slab of 344 atoms, with about 15 Å or more of each crystal, k-points that span 38 Å or more, a Gaussian smearing of 0.1 eV and no search for lower electronic states. Each crystal's potential comes from a bulk run of its own. The plane waves fade out smoothly around 570 eV in r²SCAN, 510 eV in PBEsol and 570 eV in LAK. The conductance per area, G, is averaged over the electrons' energies at 300 K, with the atoms at rest, and is summed over 52 inequivalent k-points in r²SCAN, on a fixed mesh of 10×10. With G₁ and G₂ the perfect crystals' ballistic conductances, the specific resistance is 1/G − (1/G₁ + 1/G₂)/2, a formula that takes the arriving electrons' directions to be randomised. 1 fΩ m² is 10⁻¹⁵ Ω m². The junction is one boundary of the periodic cell, cut midway to the next on each side, and not relaxed again. The program's second, refined self-consistent run was left out.", "structure_found_by": "The clean boundary is the lowest that r²SCAN relaxed after a search on learned potentials. Each of its repeats was given 2 guests. 2 independent searches, and one more from their best, made 5,021 trials on the learned NEP89 and PET-MAD-XS, many with annealing, that varied the guests' places and the host's atoms. The learned PET-MAD ranked the best, and another learned potential annealed the lowest again. r²SCAN relaxed 10 candidates, and this is the lowest that ended soundly, as the relaxation's mesh ranked them. No larger repeat was tried, and the search kept the boundary to a layer about 10 Å thick. The host could rebuild, so the added resistance includes any change of the host's own form, and the segregation energy any gain that the clean boundary's search had missed.", "tests": "For three lone O and C atoms at such boundaries in Ru and Cu, finer meshes at the boundary changed the segregation energy by at most 0.025 eV (2.5%). A finer sum over k-points, with 15 Å of each crystal in place of 11, changed the added resistance by at most 3% of itself. Thicker grains weren't tested with a guest. Without one, grains about 1.7 times as thick changed the resistance by 7% in MoSi2, by 4% in Cu and by under 2% in seven other conductors. On 15 ordered grain boundaries in 11 conductors, 25 Å of each crystal in the slab changed the resistance by at most 0.5%. As a second code, SIESTA with TBtrans repeated 21 of our smaller general boundaries and faults in PBEsol, on the same structures and by the same formula. Of those, 9 had guests, and all were drawn at random. Our DFT code's whole resistance differed from SIESTA's by a median 0.9%, and by at most 19%.", "lab_check": "We found no usable measurement of what a known amount of an impurity adds to a boundary's resistance. On elemental metals' clean boundaries this method missed its lab check, as in earlier studies, since real polycrystals resisted up to several times as much. These energies haven't been compared with measurements.", "geometry": {"chosen": "At random, from the boundaries with unlike planes on the two sides that fit a small periodic cell, are turned by over 15° and lie over 10° from a symmetric one. It stands for a general boundary, but isn't a draw from a real film's.", "lower grain": {"plane": "(10 -6 -4 1)", "along_x": "[0 -1 1 -2]"}, "upper grain": {"plane": "(8 -6 -2 -9)", "along_x": "[-2 -5 7 0]"}, "disorientation_deg": 70, "that_smallest_equivalent_rotation's_axis_from_the_boundary's_normal_deg": 36, "largest_strain_of_either_grain_in_the_plane_percent": 0.14, "r²SCAN_lattice_constants_A": [2.704, 2.704, 4.262]}, "doubts": ["Some of these results are doubtful; see the notes after them."], "guests_per_nm2": 1.99, "segregation_energy_eV": {"r²SCAN": -3.1, "PBEsol": -3.1, "RPBE": -2.96}, "resistance": {"r²SCAN": {"specific_resistance_fOhm_m2": 0.939, "conductance_per_fOhm_m2": 0.636, "perfect_crystal's_ballistic_conductance_per_fOhm_m2": {"lower grain": 1.48, "upper grain": 1.69}, "percent_of_channels_reflected": {"lower grain": 57.1, "upper grain": 62.3}, "percent_that_must_reflect_for_want_of_a_channel_at_the_same_wavevector_of_this_cell": {"lower grain": 0.0, "upper grain": 12.0}, "change_in_the_resistance_on_every_other_k_point_percent": 1.2}, "PBEsol": {"specific_resistance_fOhm_m2": 0.937, "conductance_per_fOhm_m2": 0.6356, "perfect_crystal's_ballistic_conductance_per_fOhm_m2": {"lower grain": 1.48, "upper grain": 1.68}, "percent_of_channels_reflected": {"lower grain": 56.9, "upper grain": 62.1}, "percent_that_must_reflect_for_want_of_a_channel_at_the_same_wavevector_of_this_cell": {"lower grain": 0.0, "upper grain": 13.0}, "change_in_the_resistance_on_every_other_k_point_percent": 1.0}, "LAK": {"specific_resistance_fOhm_m2": 0.951, "conductance_per_fOhm_m2": 0.6313, "perfect_crystal's_ballistic_conductance_per_fOhm_m2": {"lower grain": 1.48, "upper grain": 1.69}, "percent_of_channels_reflected": {"lower grain": 57.5, "upper grain": 62.6}, "percent_that_must_reflect_for_want_of_a_channel_at_the_same_wavevector_of_this_cell": {"lower grain": 0.0, "upper grain": 12.0}, "change_in_the_resistance_on_every_other_k_point_percent": 1.0}}, "its_range_across_methods_as_percent_of_their_mean": 1.5, "resistivity_that_one_such_boundary_across_a_line_every_10_nm_would_add_uOhm_cm": {"r²SCAN": 9.39, "PBEsol": 9.37, "LAK": 9.51}, "the_clean_boundary": {"r²SCAN_energy_J_m2": 2.21, "specific_resistance_fOhm_m2": {"r²SCAN": 0.759, "PBEsol": 0.763, "LAK": 0.765}}, "added_resistance": {"fOhm_m2": {"r²SCAN": 0.179, "PBEsol": 0.174, "LAK": 0.186}, "as_percent_of_the_clean": {"r²SCAN": 23.6, "PBEsol": 22.8, "LAK": 24.3}, "agreement": "Every method has the resistance rise.", "fOhm_m2_on_every_other_k_point": {"r²SCAN": 0.188, "PBEsol": 0.183, "LAK": 0.193}}, "the_boundary": {"about": "In r²SCAN, against the perfect crystal with as many atoms. An atom is disturbed if its dozen or so nearest neighbours lie, as a root mean square, over 0.26 Å from their places on either side. Those counts, the distances and the holes are of the host's atoms alone. A guest's neighbours reach to 1.25 times its shortest bond to another element, allowing for the atoms' sizes.", "guests": [{"height_over_the_boundary's_plane_A": -0.2, "neighbours_A": [["Ru", 2.11], ["Ru", 2.13], ["Ru", 2.32]], "Voronoi_volume_A3": 14.7, "Bader_charge_e": -0.7}, {"height_over_the_boundary's_plane_A": 0.4, "neighbours_A": [["Ru", 2.06], ["Ru", 2.13]], "Voronoi_volume_A3": 16.4, "Bader_charge_e": -0.69}], "the_guest_in_the_bulk": {"sort": "in an atom's place", "neighbours_A": [["Ru", 2.14], ["Ru", 2.15], ["Ru", 2.15]], "Voronoi_volume_A3": 13.6, "Bader_charge_e": -0.68}, "host's_atoms_gained_by_each_repeat": -1, "with_the_guests": {"repeat's_area_A2": 100.7, "excess_volume_A3_per_A2": 0.54, "disturbed_atoms_per_nm2": 35.7, "thickness_of_their_layer_A": 6.2, "change_in_pairs_within_3.24_A_per_nm2": {"Ru–Ru": -23.8}, "shortest_distances_A": {"Ru–Ru": {"here": 2.36, "in_the_bulk": 2.64}}, "roomiest_hole's_distance_to_its_atoms_A": {"here": 2.76, "in_the_bulk": 1.89}}, "clean": {"repeat's_area_A2": 100.7, "excess_volume_A3_per_A2": 0.29, "disturbed_atoms_per_nm2": 38.7, "thickness_of_their_layer_A": 6.9, "change_in_pairs_within_3.24_A_per_nm2": {"Ru–Ru": -16.9}, "shortest_distances_A": {"Ru–Ru": {"here": 2.39, "in_the_bulk": 2.64}}, "roomiest_hole's_distance_to_its_atoms_A": {"here": 2.11, "in_the_bulk": 1.89}}}, "structure": {"repeat_in_the_plane_A": [[9.7382, 0.0, 0.0], [4.1066, 10.3436, 0.0]], "lower_crystal": {"fills_the_heights_below_A": -0.134, "vectors_A": [[-9.7382, 0.0, 0.0], [-4.1066, -10.3436, 0.0], [-3.7427, -2.0334, 0.2681]], "atoms_A": [["Ru", 5.054, 1.687, -1.586], ["Ru", 3.558, 0.169, -0.022]]}, "atoms_between_A": [["Ru", 3.559, 0.174, -0.029], ["Ru", 10.286, 10.17, 0.029], ["Ru", 3.919, 8.479, 0.247], ["Ru", 6.548, 8.139, 0.289], ["Ru", 9.914, 6.446, 0.521], ["Ru", 2.796, 6.108, 0.559], ["Ru", 6.179, 4.409, 0.779], ["Ru", 8.799, 4.072, 0.823], ["Ru", 2.435, 2.377, 1.044], ["Ru", 5.055, 2.042, 1.096], ["Ru", 8.425, 0.342, 1.326], ["Ru", 1.314, 0.006, 1.354], ["Ru", 8.791, 8.656, 1.602], ["Ru", 11.407, 8.317, 1.633], ["Ru", 5.044, 6.619, 1.842], ["Ru", 7.67, 6.281, 1.905], ["Ru", 11.039, 4.593, 2.131], ["Ru", 3.93, 4.253, 2.153], ["Ru", 7.304, 2.56, 2.393], ["Ru", 9.925, 2.214, 2.429], ["Ru", 3.564, 0.517, 2.652], ["Ru", 6.176, 0.187, 2.707], ["Ru", 3.916, 8.83, 2.902], ["Ru", 6.543, 8.486, 2.973], ["Ru", 9.912, 6.802, 3.204], ["Ru", 2.795, 6.456, 3.254], ["Ru", 6.169, 4.778, 3.475], ["Ru", 8.799, 4.432, 3.526], ["Ru", 2.445, 2.734, 3.712], ["Ru", 5.064, 2.397, 3.752], ["Ru", 8.42, 0.695, 4.009], ["Ru", 1.319, 0.348, 4.009], ["Ru", 8.782, 9.01, 4.294], ["Ru", 11.395, 8.675, 4.336], ["Ru", 5.052, 6.977, 4.544], ["Ru", 7.674, 6.64, 4.589], ["Ru", 11.042, 4.95, 4.829], ["Ru", 3.917, 4.618, 4.852], ["Ru", 9.932, 2.55, 5.076], ["Ru", 7.309, 2.906, 5.096], ["Ru", 3.567, 0.878, 5.341], ["Ru", 6.187, 0.531, 5.412], ["Ru", 3.922, 9.148, 5.576], ["Ru", 6.56, 8.817, 5.664], ["Ru", 2.743, 6.842, 5.893], ["Ru", 9.886, 7.166, 5.949], ["Ru", 6.216, 5.104, 6.124], ["Ru", 8.795, 4.798, 6.19], ["Ru", 2.462, 3.061, 6.385], ["Ru", 5.054, 2.8, 6.422], ["Ru", 1.312, 0.703, 6.607], ["Ru", 8.433, 1.055, 6.691], ["Ru", 11.387, 9.074, 7.025], ["Ru", 8.769, 9.311, 7.043], ["Ru", 5.039, 7.3, 7.117], ["Ru", 7.679, 6.907, 7.392], ["Ru", 3.845, 4.954, 7.449], ["Ru", 11.036, 5.331, 7.532], ["Ru", 9.972, 3.01, 7.628], ["Ru", 7.337, 3.401, 7.833], ["Ru", 6.147, 1.028, 7.986], ["Ru", 3.514, 1.173, 8.033], ["Ru", 4.037, 9.459, 8.086], ["Ru", 6.548, 9.013, 8.376], ["Ru", 9.859, 7.472, 8.571], ["Ru", 4.952, 3.248, 8.875], ["F", 4.318, 6.627, 8.977], ["Ru", 2.33, 3.353, 9.09], ["Ru", 1.261, 0.911, 9.136], ["Ru", 8.962, 5.185, 9.347], ["Ru", 8.039, 0.189, 9.524], ["F", 11.667, 6.956, 9.577], ["Ru", 9.716, 9.632, 9.733], ["Ru", 9.318, 2.647, 9.869], ["Ru", 6.486, 4.946, 10.126], ["Ru", 7.596, 7.373, 10.231], ["Ru", 6.809, 2.324, 10.286], ["Ru", 7.155, 10.033, 10.548], ["Ru", 3.768, 4.585, 10.771], ["Ru", 4.121, 1.967, 10.822], ["Ru", 4.536, 9.61, 10.914], ["Ru", 4.932, 6.951, 10.989], ["Ru", 10.848, 4.251, 11.218], ["Ru", 1.545, 1.647, 11.444], ["Ru", 11.607, 9.21, 11.55], ["Ru", 12.014, 6.623, 11.581], ["Ru", 8.217, 3.91, 11.78], ["Ru", 8.624, 1.181, 11.879], ["Ru", 9.382, 6.257, 12.019], ["Ru", 8.987, 8.865, 12.07], ["Ru", 5.644, 3.528, 12.278], ["Ru", 6.004, 0.869, 12.356], ["Ru", 6.389, 8.497, 12.53], ["Ru", 6.768, 5.939, 12.544], ["Ru", 3.054, 3.167, 12.856], ["Ru", 3.415, 0.523, 12.986], ["Ru", 3.769, 8.122, 13.101], ["Ru", 4.14, 5.564, 13.137], ["Ru", 10.13, 2.809, 13.414], ["Ru", 0.776, 0.152, 13.455], ["Ru", 10.858, 7.732, 13.651], ["Ru", 11.264, 5.161, 13.659], ["Ru", 7.515, 2.405, 13.935], ["Ru", 11.997, 10.094, 13.982], ["Ru", 8.253, 7.385, 14.166], ["Ru", 8.637, 4.794, 14.187], ["Ru", 4.913, 2.039, 14.47], ["Ru", 9.385, 9.751, 14.523], ["Ru", 5.64, 7.029, 14.713], ["Ru", 6.018, 4.423, 14.75], ["Ru", 2.263, 1.669, 15.016], ["Ru", 6.753, 9.387, 15.042], ["Ru", 3.012, 6.671, 15.256], ["Ru", 3.397, 4.051, 15.304], ["Ru", 9.387, 1.287, 15.537], ["Ru", 4.132, 9.014, 15.581], ["Ru", 10.134, 6.296, 15.794], ["Ru", 10.509, 3.684, 15.844], ["Ru", 6.766, 0.923, 16.068], ["Ru", 11.249, 8.652, 16.12]], "upper_crystal": {"fills_the_heights_above_A": 16.22, "vectors_A": [[-9.7382, 0.0, 0.0], [-4.1066, -10.3436, 0.0], [0.7426, 4.988, 0.2679]], "atoms_A": [["Ru", 7.511, 5.922, 16.332], ["Ru", 7.889, 3.306, 16.376]]}}, "notes_on_the_results": {"doubts": ["The host has changed its form, which the added resistance includes. With the guests taken out again, r²SCAN relaxes it to 2.70 eV a repeat above the clean form, where it has 0.87 fΩ m² against the clean form's 0.759."]}, "run_times": ["search for the boundary's low forms, on the learned potentials NEP89, PET-MAD-XS and PET-MAD, 3 runs: 3,661 to 3,701 s each on 32 vCPUs (Intel Xeon).", "anneals by molecular dynamics, and relaxations with a learned potential, and not DFT (238 atoms): 592 s on one shared H100.", "r²SCAN relaxation of a form of the boundary, in our DFT code, 10 runs (238 to 240 atoms): 235 to 1,082 s each on 32 vCPUs (AMD EPYC, AMD EPYC 9755, Intel Xeon).", "r²SCAN single points of the grains' perfect crystals, in our DFT code, 2 runs (2 atoms): 12 to 17 s each on one H200.", "r²SCAN relaxation of the clean boundary, in our DFT code (236 atoms): 12 s on one H200.", "relaxations of the guest in the perfect crystal's holes, on the learned potential PET-MAD (145 atoms): 98 s on 32 vCPUs (AMD EPYC).", "r²SCAN relaxation of the guest in the perfect crystal, in our DFT code, 3 runs (144 to 145 atoms): 16 to 20 s each on one H200.", "r²SCAN relaxation of the guest in the perfect crystal, in our DFT code, 2 runs (144 atoms): 14 to 16 s each on one H100.", "r²SCAN single point of the perfect supercell, in our DFT code, 2 runs (144 atoms): 11 to 66 s each on one H200.", "r²SCAN single point of the guest in the perfect crystal, in our DFT code, 2 runs (144 atoms): 105 to 114 s each on one H100.", "r²SCAN single point of the guest in the perfect crystal, in our DFT code (144 atoms): 110 s on one H200.", "PBEsol relaxation of the bulk, in our DFT code (2 atoms): 8 s on 16 vCPUs (AMD EPYC).", "PBEsol single point of the guest in the perfect crystal, in our DFT code (144 atoms): 55 s on one H100.", "PBEsol single point of the perfect supercell, in our DFT code (144 atoms): 40 s on one H200.", "RPBE relaxation of the bulk, in our DFT code (2 atoms): 9 s on 16 vCPUs (AMD EPYC).", "RPBE single point of the guest in the perfect crystal, in our DFT code (144 atoms): 65 s on one H100.", "RPBE single point of the perfect supercell, in our DFT code (144 atoms): 44 s on one H200.", "r²SCAN single point of the bicrystal with its guests, in our DFT code (238 atoms): 103 s on one H100.", "PBEsol single point of the bicrystal with its guests, in our DFT code (238 atoms): 51 s on one H100.", "PBEsol single points of the grains' perfect crystals, in our DFT code (2 atoms): 13 s on one H200.", "RPBE single point of the bicrystal with its guests, in our DFT code (238 atoms): 63 s on one H100.", "RPBE single points of the grains' perfect crystals, in our DFT code (2 atoms): 9 s on one H200.", "r²SCAN single point of the bicrystal, in our DFT code (236 atoms): 94 s on one H200.", "PBEsol single point of the bicrystal, in our DFT code (236 atoms): 50 s on one H200.", "RPBE single point of the bicrystal, in our DFT code (236 atoms): 46 s on one H200.", "r²SCAN transmission in our DFT code, 2 runs (342 to 344 atoms): 360 to 386 s each on one H100.", "PBEsol transmission in our DFT code (344 atoms): 307 s on one H100.", "LAK transmission in our DFT code (344 atoms): 376 s on one H100.", "r²SCAN transmission in our DFT code (343 atoms): 329 s on one H200.", "PBEsol transmission in our DFT code (343 atoms): 279 s on one H200.", "LAK transmission in our DFT code (343 atoms): 324 s on one H200.", "r²SCAN relaxation of the boundary with its guests taken out again, in our DFT code (234 atoms): 510 s on 32 vCPUs (AMD EPYC 9755)."]}